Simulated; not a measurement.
{"formula": "RuIrGe2", "space_group": "Pmc2_1", "property": "Mössbauer parameters", "of": {"nucleus": "99Ru"}, "method": {"name": "r²SCAN", "program": "dft", "known_error": "In our tests its isomer shifts missed 11 measured ones by 0.06 mm/s on average, of a range of 1.9."}, "notes": ["The parameters are for atoms at rest. Velocities are for the γ ray of 89.4 keV. The coupling is eQVzz, for the excited level's tabulated quadrupole moment Q of +231 mb (Stone, IAEA, INDC(NDS)-0833, 2021).", "The isomer shift is against Ru metal, from the density at the nucleus by a straight line that is fitted to the measured shifts of 11 sites. Four of those are complex ions, which we calculated in salts of our own choice. We haven't compared this nucleus's calculated couplings with measured ones.", "Spin–orbit coupling is left out, which can move the gradients at and beside Ir. In our tests it moved some heavy elements' by next to nothing, and Bi's in Bi₂Se₃ by over half.", "Where the asymmetry is near 1, the signs and Vzz's axis say little."], "values": {"sites": {"Ru": {"isomer_shift_mm_per_s": -0.58, "quadrupole_coupling_mm_per_s": 0.41, "Vzz_1e21_V_per_m2": 5.23, "asymmetry": 0.82, "Vzz_axis": "along a"}}}, "structure": {"cell": {"a": 3.082, "b": 6.565, "c": 5.889}, "sites": [["Ru", "2a", 0, 0.046, 0], ["Ir", "2b", 0.5, 0.4533, 0.0068], ["Ge", "2a", 0, 0.2986, 0.3119], ["Ge", "2b", 0.5, 0.1883, 0.7009]], "relaxed_in": "r²SCAN", "starting_structure": "a calculated one from the Open Quantum Materials Database"}, "ground_state": {"method": "r²SCAN", "program": "dft", "energy_above_hull_meV_per_atom": 25, "magnetic_order": "none"}, "notes_on_the_results": {"notes": ["By Löwdin's projections, Ru's d orbitals hold 7.50 electrons, and dxy + dx²−y² − (dxz + dyz)/2 − dz² is +0.06, with z along the axis of Vzz. These counts move charge from anions to cations, so they compare only between sites with like neighbours, and to about 0.03 electron. A positive imbalance makes Vzz more positive, but uneven p orbitals, which aren't counted, often outweigh it."]}, "run_times": {"this_property": ["r²SCAN single point with electric field gradients, 2 runs (8 atoms): 19 s (1,584 k-points) and 34 s (3,240 k-points) on 16 vCPUs (AMD EPYC).", "r²SCAN single point (8 atoms, 720 k-points): 53 s on 4 vCPUs (AMD EPYC).", "Together these used 18 vCPU-minutes."]}}